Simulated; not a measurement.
{"formula": "Sr3SnO", "space_group": "Pm-3m", "property": "point defect", "of": {"defect": "interstitial H"}, "method": {"name": "r²SCAN+rVV10 supercell at one k-point, searched from several starting structures in PBEsol, corrected for its size, and set against HSE06's band edges", "program": "VASP 6.6.1, with our DFT code for the band edges and the permittivity, and pydefect 0.10.1 for the correction", "known_error": "Hydrogen's levels were 0.07 eV from measured ones on average in eight semiconductors; formation energies were 0.5 eV off for Schottky and Frenkel pairs, nearly all in halides, and a like calculation of neutral oxygen vacancies was 0.8 eV off; those tests had no host whose gap r²SCAN closes."}, "notes": ["H₂ is taken as no richer than at 1000 K and 1 bar, and all else is at 0 K. Steam and hydrogen's other gaseous compounds are counted only as solids at 0 K, so in a crystal that hydrogen reduces easily the true formation energy is higher.", "The values leave out spin–orbit coupling."], "caution": "Some of these results are doubtful; see the notes after them.", "values": {"host_band_gap_eV": 0.16, "stable_charges": [1, -1], "further_charges_may_be_stable": true, "transition_levels": [{"charges": "+1/-1", "above_valence_band_eV": 0.09, "below_conduction_band_eV": 0.07}], "formation_energy_with_fermi_level_at_valence_band_top_eV": {"+1": 1.17, "0": 1.31, "-1": 1.35}, "formation_energy_with_fermi_level_in_mid_gap_eV": 1.25, "growth_for_these_energies": {"favours_the_defect": "most", "chemical_potentials_from_elements_at_0_K_eV": {"H": -0.71}, "in_equilibrium_with": ["H₂ gas at 1000 K and 1 bar"]}}, "structure": {"cell": {"a": 5.121}, "sites": [["Sr", "3c", 0, 0.5, 0.5], ["Sn", "1a", 0, 0, 0], ["O", "1b", 0.5, 0.5, 0.5]], "relaxed_in": "r²SCAN+rVV10", "starting_structure": "a calculated one from the Materials Project"}, "ground_state": {"method": "r²SCAN+rVV10", "program": "our DFT code", "energy_above_hull_meV_per_atom": 0, "magnetic_order": "none"}, "notes_on_the_results": {"notes": ["Charges from +1 to −1 were calculated, in a supercell of 50 atoms whose images lie 11.5 Å apart. There, at one mean-value k-point, away from Γ, VASP relaxed twelve defect structures with PBEsol, and then, with r²SCAN+rVV10, the best at each charge that the defect held. A relaxation stops, often at its first step in the second functional, once it is predicted to gain under 4 meV more in the first or 8 meV in the second, and that gain is counted. One that runs out of steps may have up to 50 meV left. The size correction (after Kumagai and Oba) uses a static permittivity of 47, from our DFT code's perturbation theory with r²SCAN. That functional gives this crystal next to no gap, so the permittivity is a rough one, from a coarse k-mesh that avoids the points of high symmetry.", "Aligned by the mean electrostatic potential, HSE06's valence-band top lies 0.12 eV below r²SCAN+rVV10's, and its conduction-band bottom 0.04 eV above r²SCAN+rVV10's, whose gap is 0.00 eV with the supercell's settings. Since its bands meet or nearly do, r²SCAN+rVV10's edges needn't be the same states as HSE06's, so whatever rests on them is rough. Unless it is said below, a deep level stays put while those edges move, so its depth changes by that edge's shift.", "The level (+1/−1) takes more than one electron at once, but there the charge 0 lies 0.05 eV higher, so near that a negative U isn't shown.", "At a charge of +1, it has 1 Sn at 1.90 Å. At a charge of −1, it has 4 Sr at 2.44 Å and 2 Sn at 2.80 Å.", "The level (+1/−1) lies so near the valence-band top that the charge +1 may not be stable. The level (+1/−1) lies so near the conduction-band bottom that the charge −1 may not be stable. Only its likeliest places were calculated, so a lower one may have been missed. Only the nearest neighbours are listed, so longer bonds may be left out.", "The remaining notes are on the crystal's structure and ground state.", "The ground state's bands, in r²SCAN+rVV10, touch or overlap only slightly, and that functional can close a real gap."]}, "run_times": {"this_property": ["Our DFT code, r²SCAN single point, 2 runs (5 atoms): 6 s (5×5×5 k-mesh) and 9 s (686 k-points) on 4 vCPUs (AMD EPYC).", "Our DFT code, r²SCAN single point with band energies, 4 runs (5 atoms): from 5 s (128 k-points, bands at 4 k-points) to 22 s (500 k-points, bands at 204 k-points) on 4 vCPUs (AMD EPYC), summing to 47 s.", "Our DFT code, HSE06 single point (5 atoms, 108 k-points): 8 s on 16 vCPUs (AMD EPYC).", "Our DFT code, HSE06 single point with band energies, 3 runs (5 atoms, 108 k-points, bands at 2 k-points): 16 to 23 s each on 16 vCPUs (AMD EPYC), summing to 59 s.", "Our DFT code, r²SCAN DFPT permittivity and Born charges with their ground state (5 atoms, 54 k-points): 31 s on 4 vCPUs (AMD EPYC).", "Our DFT code, r²SCAN DFPT Γ-point phonons with their ground state (5 atoms, 54 k-points): 1.8 min on 4 vCPUs (AMD EPYC).", "pydefect, finite-size charge corrections, 12 runs: 2 to 4 s each on 4 vCPUs (Intel Xeon), summing to 28 s.", "Its runs, timed or not, include those on the perfect crystal, and any on an element, but not those behind its hull of competing phases."]}}